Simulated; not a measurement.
{"material": "amorphous Zr₀.₉Sc₀.₁O₁.₉₅ on 4H-SiC", "family": "amorphous insulators on GaN and silicon carbide", "design": {"channel": "4H-SiC", "host": "Zr", "guest": "Sc", "share": 0.1, "nitrogen": 0}, "what": "one cell of amorphous Zr₀.₉Sc₀.₁O₁.₉₅", "formula": "Sc4Zr31O68", "method": "Quenched from the melt with the learned potential PET-MAD, which also gave the vibrations, and relaxed with its cell in r²SCAN (our DFT code). The gap with vibrations is from one snapshot, so its difference from the gap at rest is noisy. A gap is at Γ. It passes over one filled level for every 20 anions, and up to as many empty ones that are spread over fewer than ten atoms. The optical permittivity is from r²SCAN in VASP.", "check_against_measurements": {"summary": "Barriers for holes were compared with 18 photoemission values from three groups, mostly of simple oxides on GaN. A change of insulator within one group's values was 0.63 eV off, against 1.03 eV for predicting no change, but among the metal oxides alone it was hardly better than predicting no change. Barriers for electrons failed the same check (1.6 eV off, no better than no change), and oxynitrides, the interface's own dipole and the other properties are unchecked.", "properties": {"barrier for holes": {"bar": "missed, with an error in a change of 0.63 eV, where 0.5 was allowed and predicting no change gives 1.03", "least_change_taken_as_resolved": "0.65 eV"}}, "failed": {"barrier for electrons": "an error in a change of 1.63 eV, against a bar of 0.50 and 1.60 for predicting no change"}}, "known_limit": "Against 12 measured cases on GaN and SiC, ten of this method's conduction edges were within about 0.8 eV, as often high as low. MgO's was about 3 eV too low, and that of an oxide of Al and Ti 1.5 eV too high. So a change in the barrier for electrons between insulators was no better than predicting none.", "caveats": ["By our own rule, a cell is partly crystallised if its cations' strongest Bragg peak is over half a perfect crystal's. Glassy ones have 0.15 to 0.4 of it, and some lie between.", "The hybrid's gaps of these glasses can miss those of real films by about 2 eV either way. Silica's is 9.9 eV against a measured 8.9 (Afanas'ev and Stesmans, 2000), and MgO's barriers on GaN are 2.3 eV for holes and 0.1 for electrons, against a measured 1.2 and 2.8 (Supardan and colleagues, 2019)."], "quench_ps": 13.8, "partly_crystallised": false, "density_g_cm3": 4.897, "optical_permittivity_zz": 4.3, "gap_ev": {"r2scan": 4.302, "hse06": 5.395, "dielectric_dependent_pbe0": 5.996, "dielectric_dependent_pbe0_with_vibrations": 5.721}, "cations": {"Sc": {"anions_around": 6.75, "median_bond_angstrom": 2.157}, "Zr": {"anions_around": 6.484, "median_bond_angstrom": 2.137}}, "largest_force_left_ev_angstrom": 0.034, "structure_from_learned_potential": {"lattice_angstrom": [[11.161, 0.0, 0.0], [0.0, 11.161, 0.0], [0.0, 0.0, 11.161]], "sites_fractional": [["O", 0.2549, 0.7613, 0.0169], ["O", 0.1848, 0.8089, 0.4515], ["O", 0.3481, 0.6823, 0.8077], ["O", 0.8279, 0.7409, 0.1405], ["Zr", 0.7996, 0.5543, 0.1671], ["Zr", 0.8126, 0.8774, 0.2819], ["O", 0.8306, 0.5063, 0.9813], ["Zr", 0.6284, 0.5121, 0.909], ["O", 0.2363, 0.5306, 0.0256], ["O", 0.1508, 0.8494, 0.6748], ["Zr", 0.2171, 0.9432, 0.0631], ["O", 0.3601, 0.9663, 0.8519], ["Zr", 0.6595, 0.7921, 0.0404], ["O", 0.7235, 0.93, 0.4256], ["O", 0.5115, 0.5056, 0.7686], ["Zr", 0.4705, 0.9539, 0.2445], ["Zr", 0.1591, 0.1795, 0.5469], ["Zr", 0.9293, 0.1262, 0.1791], ["O", 0.0793, 0.583, 0.4954], ["Zr", 0.2947, 0.9265, 0.5573], ["O", 0.5336, 0.1143, 0.2565], ["Zr", 0.1473, 0.4693, 0.6207], ["O", 0.7456, 0.1532, 0.0318], ["Sc", 0.1727, 0.7326, 0.8386], ["O", 0.7637, 0.1541, 0.2677], ["O", 0.1325, 0.2997, 0.701], ["O", 0.1607, 0.348, 0.4707], ["O", 0.294, 0.319, 0.9151], ["O", 0.9217, 0.9054, 0.6107], ["O", 0.7977, 0.2228, 0.5351], ["Zr", 0.3926, 0.6508, 0.0904], ["O", 0.4268, 0.623, 0.4492], ["O", 0.1363, 0.5554, 0.785], ["Zr", 0.0204, 0.748, 0.5439], ["O", 0.6464, 0.3547, 0.9771], ["O", 0.4323, 0.4916, 0.2126], ["O", 0.4495, 0.2457, 0.0824], ["O", 0.6145, 0.3495, 0.324], ["O", 0.449, 0.5037, 0.9846], ["O", 0.7624, 0.5371, 0.7606], ["Zr", 0.8321, 0.3174, 0.9765], ["Zr", 0.9356, 0.8356, 0.9975], ["Zr", 0.7906, 0.5335, 0.5726], ["Sc", 0.3346, 0.7453, 0.3526], ["O", 0.4956, 0.7506, 0.975], ["O", 0.0939, 0.8973, 0.9106], ["O", 0.8691, 0.4558, 0.4187], ["Zr", 0.3925, 0.1314, 0.9412], ["O", 0.9973, 0.1187, 0.5975], ["Zr", 0.4712, 0.6202, 0.6299], ["Zr", 0.3328, 0.3853, 0.104], ["O", 0.6442, 0.8962, 0.1872], ["O", 0.0244, 0.6689, 0.9604], ["O", 0.9634, 0.7187, 0.7365], ["O", 0.1883, 0.3693, 0.2106], ["O", 0.5409, 0.1463, 0.8436], ["O", 0.6104, 0.7387, 0.7163], ["O", 0.8693, 0.9614, 0.1163], ["Zr", 0.8199, 0.0374, 0.5251], ["Zr", 0.7882, 0.3006, 0.3724], ["O", 0.9458, 0.4526, 0.6534], ["O", 0.9776, 0.375, 0.8668], ["O", 0.824, 0.7019, 0.5631], ["Sc", 0.9337, 0.2705, 0.7001], ["O", 0.631, 0.9129, 0.8954], ["O", 0.7233, 0.997, 0.6796], ["O", 0.9619, 0.7961, 0.3749], ["O", 0.9893, 0.2403, 0.0492], ["Zr", 0.4676, 0.8351, 0.8137], ["Zr", 0.701, 0.0817, 0.8508], ["O", 0.644, 0.6089, 0.0692], ["O", 0.2755, 0.0872, 0.6404], ["O", 0.2701, 0.8984, 0.2357], ["O", 0.4105, 0.9128, 0.4149], ["O", 0.247, 0.6432, 0.2372], ["O", 0.9698, 0.2656, 0.3122], ["Zr", 0.9367, 0.557, 0.8307], ["O", 0.7958, 0.2345, 0.8085], ["O", 0.9874, 0.5404, 0.2065], ["Zr", 0.6235, 0.2345, 0.1594], ["O", 0.7933, 0.7441, 0.9091], ["Zr", 0.1155, 0.6401, 0.1211], ["O", 0.3214, 0.5046, 0.6432], ["O", 0.9318, 0.0154, 0.345], ["O", 0.3977, 0.003, 0.0778], ["O", 0.0656, 0.818, 0.1438], ["O", 0.464, 0.7507, 0.2227], ["Zr", 0.0993, 0.9223, 0.3168], ["Zr", 0.0285, 0.9746, 0.7496], ["Zr", 0.0625, 0.4148, 0.3287], ["Zr", 0.7788, 0.8111, 0.7291], ["O", 0.0955, 0.0445, 0.1742], ["Sc", 0.3367, 0.4983, 0.8382], ["O", 0.4081, 0.8088, 0.6339], ["O", 0.6122, 0.5187, 0.5356], ["O", 0.8755, 0.9431, 0.8466], ["O", 0.2096, 0.112, 0.9745], ["O", 0.7849, 0.3663, 0.1672], ["Zr", 0.1176, 0.255, 0.9079], ["O", 0.1784, 0.0418, 0.4334], ["Zr", 0.5495, 0.522, 0.3531], ["O", 0.6952, 0.603, 0.3056], ["O", 0.0216, 0.1381, 0.8191]]}, "structure_after_r2scan": {"lattice_angstrom": [[10.933, -0.003, 0.235], [-0.003, 11.413, -0.218], [0.235, -0.218, 11.141]], "sites_fractional": [["O", 0.2596, 0.7565, 0.0118], ["O", 0.1937, 0.8087, 0.4465], ["O", 0.349, 0.6795, 0.7928], ["O", 0.8194, 0.7489, 0.1466], ["Zr", 0.7948, 0.5539, 0.1633], ["Zr", 0.8189, 0.8896, 0.2807], ["O", 0.8342, 0.5091, 0.9806], ["Zr", 0.6286, 0.5361, 0.8977], ["O", 0.2326, 0.5333, 0.0258], ["O", 0.1621, 0.8249, 0.673], ["Zr", 0.2285, 0.9387, 0.0533], ["O", 0.3459, 0.9485, 0.8839], ["Zr", 0.6459, 0.7894, 0.0607], ["O", 0.7288, 0.9325, 0.4317], ["O", 0.5097, 0.5142, 0.7621], ["Zr", 0.4673, 0.9653, 0.2492], ["Zr", 0.1596, 0.1778, 0.5449], ["Zr", 0.9505, 0.1303, 0.1841], ["O", 0.0808, 0.5759, 0.4891], ["Zr", 0.2949, 0.917, 0.5618], ["O", 0.5156, 0.126, 0.2822], ["Zr", 0.1502, 0.4631, 0.6141], ["O", 0.7068, 0.1637, 0.025], ["Sc", 0.1723, 0.7256, 0.833], ["O", 0.7671, 0.1602, 0.2597], ["O", 0.1441, 0.2996, 0.6976], ["O", 0.1547, 0.3425, 0.4664], ["O", 0.2922, 0.3169, 0.918], ["O", 0.9479, 0.9125, 0.6142], ["O", 0.7782, 0.2084, 0.5383], ["Zr", 0.3928, 0.647, 0.0803], ["O", 0.4301, 0.634, 0.4486], ["O", 0.1394, 0.5459, 0.7865], ["Zr", 0.0272, 0.7474, 0.5395], ["O", 0.6496, 0.3733, 0.9205], ["O", 0.434, 0.4949, 0.2147], ["O", 0.4511, 0.2534, 0.0842], ["O", 0.6115, 0.3423, 0.3439], ["O", 0.4459, 0.4986, 0.9797], ["O", 0.7689, 0.5564, 0.7579], ["Zr", 0.8109, 0.3188, 0.9711], ["Zr", 0.9312, 0.8382, 0.9979], ["Zr", 0.7928, 0.5413, 0.5729], ["Sc", 0.3485, 0.748, 0.3422], ["O", 0.5095, 0.7209, 0.9519], ["O", 0.0982, 0.8902, 0.9096], ["O", 0.8644, 0.4483, 0.4231], ["Zr", 0.3904, 0.1367, 0.9486], ["O", 0.9911, 0.1404, 0.5735], ["Zr", 0.4682, 0.6297, 0.6322], ["Zr", 0.3318, 0.3923, 0.1025], ["O", 0.6471, 0.9152, 0.1974], ["O", 0.0237, 0.6708, 0.962], ["O", 0.9699, 0.7109, 0.7367], ["O", 0.1832, 0.3791, 0.2105], ["O", 0.528, 0.1173, 0.8293], ["O", 0.6156, 0.7384, 0.7191], ["O", 0.8764, 0.973, 0.1151], ["Zr", 0.8234, 0.0314, 0.5387], ["Zr", 0.7851, 0.2898, 0.3858], ["O", 0.9457, 0.4473, 0.652], ["O", 0.9692, 0.3672, 0.8625], ["O", 0.8333, 0.7066, 0.5618], ["Sc", 0.9298, 0.2705, 0.7], ["O", 0.6203, 0.9128, 0.9215], ["O", 0.7258, 0.9768, 0.6875], ["O", 0.9707, 0.8039, 0.3757], ["O", 0.9772, 0.234, 0.0427], ["Zr", 0.4721, 0.8368, 0.8225], ["Zr", 0.6969, 0.0701, 0.858], ["O", 0.639, 0.6074, 0.0771], ["O", 0.2201, 0.0542, 0.665], ["O", 0.2794, 0.8948, 0.2303], ["O", 0.4191, 0.9055, 0.4146], ["O", 0.2502, 0.6525, 0.2311], ["O", 0.9673, 0.2725, 0.3092], ["Zr", 0.9422, 0.5523, 0.8319], ["O", 0.796, 0.2125, 0.8065], ["O", 0.9834, 0.5462, 0.2109], ["Zr", 0.6123, 0.2304, 0.1796], ["O", 0.7858, 0.7462, 0.9172], ["Zr", 0.1114, 0.6482, 0.1226], ["O", 0.3254, 0.5008, 0.6317], ["O", 0.9395, 0.0208, 0.3472], ["O", 0.3987, 0.0227, 0.0877], ["O", 0.066, 0.8254, 0.1439], ["O", 0.477, 0.7643, 0.194], ["Zr", 0.1098, 0.9254, 0.3174], ["Zr", 0.054, 0.9722, 0.7555], ["Zr", 0.0552, 0.4256, 0.3358], ["Zr", 0.7883, 0.8027, 0.7364], ["O", 0.1133, 0.047, 0.1771], ["Sc", 0.3358, 0.4917, 0.8321], ["O", 0.4203, 0.8257, 0.643], ["O", 0.614, 0.5256, 0.5394], ["O", 0.88, 0.9393, 0.851], ["O", 0.2043, 0.1108, 0.9661], ["O", 0.7564, 0.3749, 0.1543], ["Zr", 0.1126, 0.2504, 0.9044], ["O", 0.2016, 0.0413, 0.4327], ["Zr", 0.5462, 0.5125, 0.3604], ["O", 0.6901, 0.5948, 0.3102], ["O", 0.022, 0.1376, 0.8044]]}, "run_times": ["r²SCAN and HSE06 on the channel's crystal in our DFT code (8 atoms): 8 s on 16 vCPUs (Intel Xeon).", "melt, quench and vibrations of the glass with PET-MAD, 6 runs (103 atoms): 1,187 to 2,094 s each on 4 vCPUs (AMD EPYC, Intel Xeon).", "r²SCAN relaxation of the glass in our DFT code, 6 runs (103 atoms): 127 to 1,680 s each on 16 vCPUs (AMD EPYC, Intel Xeon).", "levels of the glass in our DFT code, once with HSE06 and twice with dielectric-dependent PBE0, 6 runs (103 atoms): 206 to 635 s each on 16 vCPUs (AMD EPYC, Intel Xeon).", "melt and quench of the insulator on the channel with PET-MAD, 10 runs (283 atoms): 1,147 to 2,979 s each on 16 vCPUs (AMD EPYC).", "r²SCAN relaxation of the stack in our DFT code, 10 runs (379 atoms): 227 to 601 s each on 16 vCPUs (Intel Xeon)."]}